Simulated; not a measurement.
{"material": "amorphous ScTaO₄ on SiGe", "family": "amorphous insulators on silicon, germanium and other cubic channels", "design": {"channel": "SiGe", "host": "Ta", "guest": "Sc", "share": 0.5, "nitrogen": 0}, "what": "one periodic stack of amorphous ScTaO₄ and SiGe(001), with two interfaces", "formula": "Sc20Ta20Ge44O96Si44", "method": "A stack is periodic, with two abrupt interfaces on SiGe(001), and has no native oxide, interlayer, hydrogen or fixed charge. The insulator has just enough extra anions to take the electrons of the faces' cut bonds. The channel is an unstrained, ordered cell of eight atoms, and not a random alloy. The insulator was melted and quenched between the faces by the learned potential PET-MAD, with every mass set to 25 u, under restraints that keep the channel whole, its back bonds free of anions, the anions apart and the film unpolarised. Then r²SCAN relaxed it for up to about eight steps at one k-point, with the channel's inner planes held, and lined up the two sides by the potentials at their atoms. The insulator's edges are medians over 6 cells of the glass alone, which PET-MAD quenched and r²SCAN relaxed. They are from PBE0 with 1/ε∞ of exact exchange, in one snapshot of PET-MAD's zero-point and 300 K vibrations. The channel's edges are HSE06's at r²SCAN's lattice, with the valence edge raised as spin–orbit coupling raises r²SCAN's. The code is our DFT code, but for the channel's lattice and spin–orbit shift and the glass's ε∞, which are VASP's.", "check_against_measurements": {"summary": "This method failed its check, against internal photoemission from one group on 12 channels and photoemission from seven groups on silicon. Between channels, a change in the insulator's conduction edge over the channel's valence edge was 0.68 eV off (root mean square), where 0.5 was allowed and predicting no change gives 0.70. A change of insulator was 0.69 eV off for electrons, against 0.64, and 0.87 for holes, against 0.92. Without silica, both were about twice as far off as predicting no change. Against internal photoemission, the conduction edges of insulators other than silica lay 0.5 eV too low on silicon, on average, and 0.5 eV too high on germanium. Barriers for holes were 0.7 eV too high on average, and Al₂O₃'s and HfO₂'s on silicon 0.9 to 2.3 eV too high. Nine of the alloy channels weren't compared, SiGe among them. The channel's gap, which the barrier for electrons subtracts, is unchecked, as are the density, the permittivity and the bonds.", "properties": {}}, "caveats": ["The potential feels no long-range field, and it sets where the ions near the interface end up, and so the interface's dipole. Melting eight pairs again in r²SCAN moved their mean barriers by up to 0.7 eV, and the standard errors leave that out.", "A stack has a gap if r²SCAN gives it over 0.3 eV at its one k-point. The others are averaged in, and the mean is unsound if they are the majority.", "By our own rule, a cell is partly crystallised if its cations' strongest Bragg peak is over half a perfect crystal's. Glassy ones have 0.15 to 0.4 of it, and some lie between.", "The hybrid's gaps of these glasses can miss those of real films by about 2 eV either way. Silica's is 9.9 eV against a measured 8.9 (Afanas'ev and Stesmans, 2000)."], "this_stack": {"electron_barrier_ev": 1.394, "hole_barrier_ev": 3.464, "r2scan_gap_at_one_k_point_ev": 0.628}, "mean_of_all_stacks": {"electron_barrier_ev": 1.382, "hole_barrier_ev": 3.479, "percent_with_a_gap": 90.0}, "partly_crystallised": false, "strongest_bragg_peak_of_the_cations": 0.239, "mean_atom_of_the_channel_faces": {"bonds_to_insulator_anions": 2.062, "bonds_to_insulator_cations": 0.062, "bonds_along_the_face": 0.0, "share_with_under_four_bonds": 0.062}, "largest_force_left_ev_angstrom": 0.072, "quench_ps": 13.8, "structure_from_learned_potential": {"lattice_angstrom": [[11.106, 0.0, 0.0], [0.0, 11.106, 0.0], [0.0, 0.0, 32.332]], "sites_fractional": [["Si", 0.0497, 0.9998, 0.4471], ["Ge", 0.2307, 0.2409, 0.4237], ["Si", 0.9698, 0.4978, 0.4307], ["Ge", 0.2766, 0.7674, 0.4308], ["Si", 0.4717, 0.988, 0.4278], ["Ge", 0.7705, 0.2788, 0.4349], ["Si", 0.5301, 0.5012, 0.4329], ["Ge", 0.7257, 0.7373, 0.4398], ["Si", 0.1099, 0.3881, 0.3872], ["Ge", 0.3712, 0.1212, 0.3819], ["Si", 0.1185, 0.876, 0.3905], ["Ge", 0.3892, 0.617, 0.3896], ["Si", 0.6297, 0.3759, 0.3851], ["Ge", 0.8831, 0.1236, 0.3913], ["Si", 0.6168, 0.874, 0.3895], ["Ge", 0.8619, 0.6325, 0.3875], ["Si", 0.001, 0.2505, 0.3446], ["Ge", 0.2392, 0.9955, 0.3428], ["Si", 0.9992, 0.7492, 0.3462], ["Ge", 0.2479, 0.5037, 0.3456], ["Si", 0.5039, 0.2496, 0.3439], ["Ge", 0.746, 0.0021, 0.3472], ["Si", 0.5032, 0.749, 0.3447], ["Ge", 0.7485, 0.5021, 0.3423], ["Si", 0.1223, 0.125, 0.3006], ["Ge", 0.3778, 0.375, 0.3006], ["Si", 0.1223, 0.625, 0.3006], ["Ge", 0.3778, 0.875, 0.3006], ["Si", 0.6223, 0.125, 0.3006], ["Ge", 0.8778, 0.375, 0.3006], ["Si", 0.6223, 0.625, 0.3006], ["Ge", 0.8778, 0.875, 0.3006], ["Si", 0.0027, 0.0, 0.2576], ["Ge", 0.2472, 0.25, 0.2576], ["Si", 0.0027, 0.5, 0.2576], ["Ge", 0.2472, 0.75, 0.2576], ["Si", 0.5027, 0.0, 0.2576], ["Ge", 0.7472, 0.25, 0.2576], ["Si", 0.5027, 0.5, 0.2576], ["Ge", 0.7472, 0.75, 0.2576], ["Si", 0.1223, 0.375, 0.2147], ["Ge", 0.3778, 0.125, 0.2147], ["Si", 0.1223, 0.875, 0.2147], ["Ge", 0.3778, 0.625, 0.2147], ["Si", 0.6223, 0.375, 0.2147], ["Ge", 0.8778, 0.125, 0.2147], ["Si", 0.6223, 0.875, 0.2147], ["Ge", 0.8778, 0.625, 0.2147], ["Si", 0.0027, 0.25, 0.1717], ["Ge", 0.2472, 0.0, 0.1717], ["Si", 0.0027, 0.75, 0.1717], ["Ge", 0.2472, 0.5, 0.1717], ["Si", 0.5027, 0.25, 0.1717], ["Ge", 0.7472, 0.0, 0.1717], ["Si", 0.5027, 0.75, 0.1717], ["Ge", 0.7472, 0.5, 0.1717], ["Si", 0.1223, 0.125, 0.1288], ["Ge", 0.3778, 0.375, 0.1288], ["Si", 0.1223, 0.625, 0.1288], ["Ge", 0.3778, 0.875, 0.1288], ["Si", 0.6223, 0.125, 0.1288], ["Ge", 0.8778, 0.375, 0.1288], ["Si", 0.6223, 0.625, 0.1288], ["Ge", 0.8778, 0.875, 0.1288], ["Si", 0.0039, 0.0033, 0.0858], ["Ge", 0.249, 0.2468, 0.0819], ["Si", 0.0112, 0.4952, 0.0841], ["Ge", 0.2491, 0.7439, 0.0863], ["Si", 0.5062, 0.0009, 0.0868], ["Ge", 0.7535, 0.2421, 0.0842], ["Si", 0.5074, 0.4946, 0.0878], ["Ge", 0.751, 0.7447, 0.087], ["Si", 0.1212, 0.3701, 0.0355], ["Ge", 0.3996, 0.1298, 0.0406], ["Si", 0.123, 0.8739, 0.0461], ["Ge", 0.3847, 0.6175, 0.0457], ["Si", 0.6111, 0.3587, 0.0458], ["Ge", 0.8957, 0.1287, 0.0378], ["Si", 0.6288, 0.8746, 0.0464], ["Ge", 0.8853, 0.6249, 0.0444], ["Si", 0.0064, 0.2501, 0.9846], ["Ge", 0.2803, 0.9689, 0.0061], ["Si", 0.9819, 0.7752, 0.0041], ["Ge", 0.2844, 0.4788, 0.998], ["Si", 0.4986, 0.2645, 0.985], ["Ge", 0.7711, 0.9772, 0.0018], ["Si", 0.4942, 0.7603, 0.0077], ["Ge", 0.7579, 0.4771, 0.0105], ["O", 0.4241, 0.8661, 0.5537], ["O", 0.1059, 0.6529, 0.7931], ["Ta", 0.1334, 0.5134, 0.8199], ["Ta", 0.1433, 0.6808, 0.6662], ["O", 0.9815, 0.4446, 0.8325], ["O", 0.9128, 0.9969, 0.4656], ["O", 0.9846, 0.8339, 0.5494], ["O", 0.9789, 0.571, 0.5501], ["Ta", 0.7415, 0.0538, 0.6188], ["O", 0.0235, 0.6251, 0.8793], ["O", 0.1363, 0.0085, 0.5828], ["O", 0.7477, 0.1992, 0.8931], ["O", 0.8566, 0.5211, 0.7289], ["O", 0.3414, 0.3385, 0.6176], ["O", 0.6739, 0.2031, 0.6231], ["O", 0.3507, 0.1253, 0.5383], ["O", 0.2685, 0.5298, 0.9456], ["O", 0.1581, 0.1747, 0.788], ["O", 0.8773, 0.8621, 0.986], ["O", 0.772, 0.2883, 0.6975], ["Sc", 0.6137, 0.3132, 0.6733], ["O", 0.7216, 0.6554, 0.8736], ["Sc", 0.9459, 0.0029, 0.5257], ["O", 0.9077, 0.1136, 0.8311], ["Sc", 0.907, 0.9304, 0.846], ["O", 0.8216, 0.3707, 0.5717], ["O", 0.5009, 0.4639, 0.91], ["O", 0.8803, 0.3936, 0.4487], ["O", 0.2099, 0.4171, 0.7829], ["O", 0.4804, 0.4049, 0.4653], ["O", 0.2796, 0.2929, 0.6998], ["O", 0.6278, 0.2687, 0.9598], ["Ta", 0.3233, 0.1587, 0.6636], ["Ta", 0.424, 0.0378, 0.8377], ["O", 0.4677, 0.8829, 0.8236], ["O", 0.7349, 0.9359, 0.8678], ["O", 0.0275, 0.9422, 0.7964], ["O", 0.1203, 0.9613, 0.4912], ["O", 0.2408, 0.5511, 0.6766], ["O", 0.0093, 0.886, 0.8938], ["O", 0.993, 0.0802, 0.7241], ["O", 0.1873, 0.7235, 0.5598], ["O", 0.9362, 0.2465, 0.9389], ["O", 0.0354, 0.1641, 0.5365], ["Ta", 0.9255, 0.4872, 0.5944], ["Sc", 0.4832, 0.0517, 0.7308], ["O", 0.1132, 0.136, 0.4444], ["O", 0.3886, 0.043, 0.6205], ["Sc", 0.0357, 0.1762, 0.5998], ["O", 0.8581, 0.3589, 0.9917], ["O", 0.5443, 0.7153, 0.9631], ["Sc", 0.4761, 0.2381, 0.492], ["O", 0.6601, 0.7651, 0.7715], ["O", 0.2454, 0.7936, 0.6355], ["Ta", 0.2652, 0.1453, 0.9284], ["Ta", 0.7813, 0.3285, 0.9338], ["O", 0.8662, 0.863, 0.7336], ["Sc", 0.6072, 0.6012, 0.9191], ["O", 0.0415, 0.3627, 0.6078], ["O", 0.3792, 0.8875, 0.4477], ["Ta", 0.1079, 0.8507, 0.5922], ["O", 0.0899, 0.7526, 0.7147], ["Sc", 0.1896, 0.1256, 0.5086], ["O", 0.2491, 0.9846, 0.9517], ["O", 0.6479, 0.0138, 0.7532], ["O", 0.0301, 0.5835, 0.4647], ["O", 0.1706, 0.1856, 0.6399], ["Sc", 0.2925, 0.2717, 0.761], ["Ta", 0.4535, 0.4231, 0.5864], ["O", 0.5969, 0.9559, 0.6091], ["Ta", 0.0104, 0.1123, 0.78], ["O", 0.0331, 0.585, 0.6367], ["O", 0.2899, 0.077, 0.8741], ["Sc", 0.7154, 0.2448, 0.5452], ["O", 0.8161, 0.4241, 0.8863], ["O", 0.5318, 0.7005, 0.6334], ["Ta", 0.4614, 0.0264, 0.5659], ["Sc", 0.9397, 0.9593, 0.6824], ["O", 0.703, 0.2564, 0.4844], ["Sc", 0.4147, 0.8186, 0.9216], ["O", 0.2471, 0.3068, 0.9058], ["O", 0.4991, 0.9672, 0.9044], ["O", 0.6179, 0.4927, 0.7004], ["O", 0.5496, 0.5643, 0.7994], ["O", 0.9171, 0.2739, 0.7757], ["O", 0.2898, 0.2516, 0.4753], ["Sc", 0.0018, 0.7825, 0.768], ["O", 0.0599, 0.7188, 0.9659], ["O", 0.9145, 0.0832, 0.6352], ["Ta", 0.6536, 0.0466, 0.8983], ["O", 0.2511, 0.7778, 0.9], ["O", 0.81, 0.0735, 0.564], ["Sc", 0.8377, 0.2901, 0.8371], ["O", 0.4164, 0.1787, 0.9505], ["O", 0.496, 0.1829, 0.6864], ["O", 0.4682, 0.3319, 0.7601], ["O", 0.0136, 0.8389, 0.64], ["O", 0.3977, 0.5599, 0.5605], ["O", 0.255, 0.5449, 0.8602], ["Ta", 0.8978, 0.3622, 0.7249], ["Sc", 0.1711, 0.3887, 0.6562], ["Ta", 0.651, 0.6004, 0.6544], ["O", 0.7065, 0.0157, 0.9533], ["O", 0.5335, 0.3293, 0.5482], ["O", 0.526, 0.8936, 0.6982], ["O", 0.0369, 0.3611, 0.6957], ["O", 0.7853, 0.5401, 0.8021], ["O", 0.5873, 0.1072, 0.5419], ["Sc", 0.695, 0.5914, 0.7497], ["O", 0.4067, 0.3612, 0.8453], ["Sc", 0.4576, 0.8618, 0.6427], ["O", 0.7569, 0.9591, 0.6714], ["Ta", 0.6939, 0.8751, 0.7259], ["O", 0.5575, 0.1256, 0.8528], ["Sc", 0.0624, 0.6887, 0.5124], ["Ta", 0.8615, 0.5943, 0.8476], ["Ta", 0.0922, 0.751, 0.9092], ["O", 0.7219, 0.499, 0.956], ["O", 0.3945, 0.1041, 0.7851], ["O", 0.4092, 0.3806, 0.9863], ["O", 0.4932, 0.7046, 0.8833], ["Ta", 0.3388, 0.4462, 0.8977], ["O", 0.675, 0.3223, 0.8162], ["O", 0.2422, 0.7134, 0.4822], ["O", 0.3851, 0.8479, 0.99], ["Ta", 0.5278, 0.3958, 0.8078], ["O", 0.79, 0.5711, 0.6232], ["O", 0.704, 0.7077, 0.6958], ["O", 0.8951, 0.7506, 0.8232], ["Sc", 0.3454, 0.7143, 0.5335], ["O", 0.6121, 0.6119, 0.4496], ["O", 0.1369, 0.1869, 0.9675], ["O", 0.3117, 0.0416, 0.7026], ["O", 0.511, 0.0878, 0.4608], ["Sc", 0.5768, 0.733, 0.83], ["O", 0.5728, 0.4476, 0.6265]]}, "structure_after_r2scan": {"lattice_angstrom": [[11.106, 0.0, 0.0], [0.0, 11.106, 0.0], [0.0, 0.0, 32.332]], "sites_fractional": [["Si", 0.0517, 0.9873, 0.4446], ["Ge", 0.2313, 0.2321, 0.4235], ["Si", 0.971, 0.4973, 0.4294], ["Ge", 0.2777, 0.7634, 0.4301], ["Si", 0.4723, 0.9829, 0.4258], ["Ge", 0.7688, 0.2853, 0.4364], ["Si", 0.5276, 0.4937, 0.4323], ["Ge", 0.7229, 0.7294, 0.445], ["Si", 0.1131, 0.3837, 0.3889], ["Ge", 0.3724, 0.1186, 0.3812], ["Si", 0.1193, 0.8678, 0.3882], ["Ge", 0.3884, 0.613, 0.3887], ["Si", 0.6306, 0.3734, 0.3837], ["Ge", 0.8619, 0.1365, 0.3883], ["Si", 0.6192, 0.8636, 0.3918], ["Ge", 0.8585, 0.6337, 0.3889], ["Si", 0.0016, 0.25, 0.3453], ["Ge", 0.2389, 0.9935, 0.3421], ["Si", 0.9955, 0.7443, 0.3453], ["Ge", 0.2464, 0.5001, 0.3452], ["Si", 0.503, 0.248, 0.3432], ["Ge", 0.7401, 0.9937, 0.3471], ["Si", 0.5034, 0.7484, 0.3447], ["Ge", 0.75, 0.5027, 0.3422], ["Si", 0.1223, 0.125, 0.3006], ["Ge", 0.3778, 0.375, 0.3006], ["Si", 0.1223, 0.625, 0.3006], ["Ge", 0.3778, 0.875, 0.3006], ["Si", 0.6223, 0.125, 0.3006], ["Ge", 0.8778, 0.375, 0.3006], ["Si", 0.6223, 0.625, 0.3006], ["Ge", 0.8778, 0.875, 0.3006], ["Si", 0.0027, 0.0, 0.2576], ["Ge", 0.2472, 0.25, 0.2576], ["Si", 0.0027, 0.5, 0.2576], ["Ge", 0.2472, 0.75, 0.2576], ["Si", 0.5027, 0.0, 0.2576], ["Ge", 0.7472, 0.25, 0.2576], ["Si", 0.5027, 0.5, 0.2576], ["Ge", 0.7472, 0.75, 0.2576], ["Si", 0.1223, 0.375, 0.2147], ["Ge", 0.3778, 0.125, 0.2147], ["Si", 0.1223, 0.875, 0.2147], ["Ge", 0.3778, 0.625, 0.2147], ["Si", 0.6223, 0.375, 0.2147], ["Ge", 0.8778, 0.125, 0.2147], ["Si", 0.6223, 0.875, 0.2147], ["Ge", 0.8778, 0.625, 0.2147], ["Si", 0.0027, 0.25, 0.1717], ["Ge", 0.2472, 0.0, 0.1717], ["Si", 0.0027, 0.75, 0.1717], ["Ge", 0.2472, 0.5, 0.1717], ["Si", 0.5027, 0.25, 0.1717], ["Ge", 0.7472, 0.0, 0.1717], ["Si", 0.5027, 0.75, 0.1717], ["Ge", 0.7472, 0.5, 0.1717], ["Si", 0.1223, 0.125, 0.1288], ["Ge", 0.3778, 0.375, 0.1288], ["Si", 0.1223, 0.625, 0.1288], ["Ge", 0.3778, 0.875, 0.1288], ["Si", 0.6223, 0.125, 0.1288], ["Ge", 0.8778, 0.375, 0.1288], ["Si", 0.6223, 0.625, 0.1288], ["Ge", 0.8778, 0.875, 0.1288], ["Si", 0.0023, 0.0058, 0.0853], ["Ge", 0.2501, 0.248, 0.0818], ["Si", 0.0079, 0.4973, 0.0838], ["Ge", 0.2467, 0.7475, 0.0856], ["Si", 0.5022, 0.0066, 0.086], ["Ge", 0.7492, 0.2476, 0.0825], ["Si", 0.5018, 0.4977, 0.0879], ["Ge", 0.7499, 0.7479, 0.0881], ["Si", 0.1232, 0.3733, 0.035], ["Ge", 0.3979, 0.1367, 0.0373], ["Si", 0.1221, 0.8787, 0.0442], ["Ge", 0.3843, 0.6226, 0.0443], ["Si", 0.605, 0.3699, 0.0434], ["Ge", 0.8956, 0.1339, 0.036], ["Si", 0.6312, 0.8808, 0.0478], ["Ge", 0.8838, 0.6322, 0.0448], ["Si", 0.0285, 0.2414, 0.9841], ["Ge", 0.2795, 0.9756, 0.0038], ["Si", 0.9802, 0.7784, 0.0036], ["Ge", 0.2789, 0.4871, 0.9967], ["Si", 0.4998, 0.28, 0.9826], ["Ge", 0.773, 0.9792, 0.0021], ["Si", 0.4986, 0.7684, 0.009], ["Ge", 0.7511, 0.493, 0.0109], ["O", 0.4271, 0.8536, 0.5525], ["O", 0.1046, 0.6365, 0.7934], ["Ta", 0.14, 0.5044, 0.8233], ["Ta", 0.1468, 0.6734, 0.6661], ["O", 0.988, 0.4314, 0.8332], ["O", 0.9126, 0.9938, 0.4603], ["O", 0.986, 0.8318, 0.5504], ["O", 0.9823, 0.5632, 0.5484], ["Ta", 0.7424, 0.0419, 0.6163], ["O", 0.0404, 0.6133, 0.8771], ["O", 0.1498, 0.9998, 0.5816], ["O", 0.7668, 0.2089, 0.895], ["O", 0.8417, 0.4763, 0.7265], ["O", 0.3457, 0.3238, 0.6181], ["O", 0.6706, 0.1906, 0.6189], ["O", 0.3505, 0.1099, 0.5373], ["O", 0.249, 0.5407, 0.9448], ["O", 0.1684, 0.1625, 0.7829], ["O", 0.8766, 0.8641, 0.9835], ["O", 0.7675, 0.252, 0.6946], ["Sc", 0.6143, 0.2982, 0.6714], ["O", 0.728, 0.6542, 0.8693], ["Sc", 0.9387, 0.9931, 0.5221], ["O", 0.9368, 0.1121, 0.8351], ["Sc", 0.9345, 0.9264, 0.8506], ["O", 0.8332, 0.3557, 0.5714], ["O", 0.5029, 0.4969, 0.9108], ["O", 0.8815, 0.3946, 0.4493], ["O", 0.2212, 0.406, 0.7878], ["O", 0.4752, 0.3929, 0.4627], ["O", 0.2859, 0.2793, 0.7004], ["O", 0.6285, 0.2888, 0.9559], ["Ta", 0.326, 0.1432, 0.6638], ["Ta", 0.4486, 0.0405, 0.8365], ["O", 0.4854, 0.8883, 0.8182], ["O", 0.7636, 0.9465, 0.8723], ["O", 0.033, 0.9349, 0.794], ["O", 0.115, 0.9448, 0.4892], ["O", 0.2395, 0.5389, 0.6757], ["O", 0.0397, 0.8649, 0.8956], ["O", 0.9779, 0.0888, 0.7238], ["O", 0.1897, 0.72, 0.5588], ["O", 0.951, 0.2684, 0.9417], ["O", 0.0349, 0.146, 0.5353], ["Ta", 0.9346, 0.4778, 0.5931], ["Sc", 0.4864, 0.0334, 0.7304], ["O", 0.1151, 0.1219, 0.4416], ["O", 0.3951, 0.035, 0.6196], ["Sc", 0.0405, 0.1697, 0.5984], ["O", 0.8424, 0.3674, 0.9947], ["O", 0.5523, 0.7329, 0.9638], ["Sc", 0.4742, 0.2268, 0.4913], ["O", 0.6658, 0.755, 0.7688], ["O", 0.255, 0.7829, 0.6356], ["Ta", 0.281, 0.1463, 0.9246], ["Ta", 0.7891, 0.3457, 0.9369], ["O", 0.8727, 0.8534, 0.7308], ["Sc", 0.6182, 0.6245, 0.9191], ["O", 0.055, 0.3566, 0.6062], ["O", 0.3751, 0.8863, 0.446], ["Ta", 0.1123, 0.8454, 0.5921], ["O", 0.0936, 0.7351, 0.7159], ["Sc", 0.191, 0.1069, 0.5077], ["O", 0.2709, 0.9833, 0.9474], ["O", 0.6552, 0.002, 0.749], ["O", 0.0303, 0.5854, 0.4633], ["O", 0.1723, 0.1716, 0.6405], ["Sc", 0.3064, 0.267, 0.7621], ["Ta", 0.4523, 0.4121, 0.5859], ["O", 0.5997, 0.9433, 0.6064], ["Ta", 0.0179, 0.1053, 0.7803], ["O", 0.0361, 0.5882, 0.6333], ["O", 0.3083, 0.0821, 0.8704], ["Sc", 0.7126, 0.2386, 0.5463], ["O", 0.8269, 0.4364, 0.8873], ["O", 0.5382, 0.6876, 0.6322], ["Ta", 0.4648, 0.0143, 0.5648], ["Sc", 0.9413, 0.9606, 0.6817], ["O", 0.7038, 0.2534, 0.485], ["Sc", 0.4254, 0.8386, 0.9239], ["O", 0.2448, 0.3064, 0.9059], ["O", 0.5125, 0.9816, 0.8988], ["O", 0.6165, 0.4767, 0.698], ["O", 0.5625, 0.5585, 0.8015], ["O", 0.9192, 0.2619, 0.7772], ["O", 0.2874, 0.2369, 0.4755], ["Sc", 0.0005, 0.7711, 0.7692], ["O", 0.0573, 0.7111, 0.9671], ["O", 0.9159, 0.0776, 0.632], ["Ta", 0.6718, 0.0586, 0.8979], ["O", 0.2723, 0.7663, 0.9042], ["O", 0.8056, 0.0606, 0.5612], ["Sc", 0.8571, 0.2879, 0.8407], ["O", 0.4302, 0.1834, 0.9468], ["O", 0.4976, 0.1687, 0.687], ["O", 0.4786, 0.3343, 0.7658], ["O", 0.0259, 0.8394, 0.6419], ["O", 0.3939, 0.5485, 0.5605], ["O", 0.269, 0.5373, 0.8619], ["Ta", 0.8956, 0.3235, 0.7224], ["Sc", 0.1768, 0.3736, 0.6576], ["Ta", 0.6554, 0.5845, 0.653], ["O", 0.705, 0.0257, 0.9544], ["O", 0.531, 0.3203, 0.5469], ["O", 0.531, 0.8769, 0.6959], ["O", 0.0338, 0.3435, 0.6927], ["O", 0.816, 0.5637, 0.7968], ["O", 0.5858, 0.0989, 0.5394], ["Sc", 0.6979, 0.5751, 0.7487], ["O", 0.4298, 0.3536, 0.8546], ["Sc", 0.4578, 0.846, 0.6412], ["O", 0.7619, 0.9456, 0.668], ["Ta", 0.6998, 0.8606, 0.7232], ["O", 0.5881, 0.1273, 0.8467], ["Sc", 0.0645, 0.6859, 0.5116], ["Ta", 0.8734, 0.5922, 0.8477], ["Ta", 0.1155, 0.7276, 0.9123], ["O", 0.7297, 0.5174, 0.9551], ["O", 0.4083, 0.1056, 0.7835], ["O", 0.3958, 0.3875, 0.9738], ["O", 0.5131, 0.7342, 0.8834], ["Ta", 0.3459, 0.4465, 0.903], ["O", 0.6985, 0.337, 0.8172], ["O", 0.2454, 0.7058, 0.4813], ["O", 0.3897, 0.8556, 0.9917], ["Ta", 0.5418, 0.3921, 0.8138], ["O", 0.7957, 0.554, 0.6223], ["O", 0.7114, 0.689, 0.695], ["O", 0.911, 0.7565, 0.8279], ["Sc", 0.3476, 0.7035, 0.5326], ["O", 0.6077, 0.6017, 0.4514], ["O", 0.1495, 0.1717, 0.9666], ["O", 0.3153, 0.0219, 0.701], ["O", 0.5133, 0.0802, 0.4597], ["Sc", 0.5864, 0.7321, 0.8286], ["O", 0.5781, 0.4352, 0.6234]]}, "definitions": "The barrier for holes is the channel's valence edge less the insulator's, and that for electrons is the insulator's conduction edge less the channel's. By our own rule, the glass's valence edge passes over one filled level for every 20 anions, which in oxides usually puts it 0.2 to 0.7 eV under the highest, and with nitrogen can put it further. Its conduction edge passes over up to as many empty levels that are spread over fewer than ten atoms.", "run_times": ["r²SCAN and HSE06 on the channel's crystal in our DFT code (8 atoms): 40 s on 16 vCPUs (AMD EPYC).", "melt, quench and vibrations of the glass with PET-MAD, 6 runs (102 atoms): 1,487 to 1,581 s each on 4 vCPUs (AMD EPYC).", "r²SCAN relaxation of the glass in our DFT code, 6 runs (102 atoms): 207 to 460 s each on 16 vCPUs (AMD EPYC).", "levels of the glass in our DFT code, once with HSE06 and twice with dielectric-dependent PBE0, 6 runs (102 atoms): 228 to 411 s each on 16 vCPUs (AMD EPYC).", "melt and quench of the insulator on the channel with PET-MAD, 10 runs (224 atoms): 568 to 1,535 s each on 16 vCPUs (AMD EPYC, Intel Xeon).", "r²SCAN relaxation of the stack in our DFT code, 10 runs (224 atoms): 166 to 635 s each on 16 vCPUs (AMD EPYC, Intel Xeon)."]}